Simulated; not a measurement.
{"material": "amorphous Zn₅₂In₃₃Si₁₅ oxide", "nominal_atomic_percent": {"In": 14.25, "O": 56.8, "Si": 6.48, "Zn": 22.46}, "how_its_cells_were_made": "The learned potential PET-MAD-S 1.6 cooled 6 melts of about 98 atoms (starting temperature 2800 to 3300 K) at 61 to 72 K/ps, with its pressure corrected to DFT's, to 45% of their starting temperature, and then to 300 K in a few ps. VASP, in r²SCAN+rVV10 without spin, then relaxed each glass's atoms and volume at 0 K. Springs kept the hot anions from pairing. So fast a quench leaves more disorder than a real glass has, and the composition may really crystallise or unmix.", "cell": "Number 1 of 6. One cell's values scatter about the glass's.", "atoms_in_the_cell": {"In": 14, "O": 55, "Si": 6, "Zn": 22}, "structure": {"method": "A learned potential's quench, last relaxed in r²SCAN+rVV10 by our DFT code.", "cubic_cell_side_angstrom": 10.684, "positions_angstrom": {"In": [[9.61, 5.88, 6.54], [9.94, 6.69, 3.22], [9.59, 4.81, 0.61], [2.3, 0.39, 7.49], [3.98, 4.87, 6.72], [1.96, 1.69, 4.19], [6.44, 6.95, 6.47], [2.22, 9.37, 2.4], [8.8, 0.77, 8.36], [7.58, 0.92, 4.96], [7.23, 3.72, 7.21], [6.61, 5.91, 9.46], [6.65, 2.14, 10.37], [3.8, 3.35, 9.47]], "O": [[9.3, 3.8, 6.45], [8.47, 8.04, 2.68], [8.73, 9.84, 4.45], [7.41, 0.17, 9.76], [10.56, 1.68, 7.47], [6.12, 7.79, 8.45], [0.36, 6.48, 7.9], [0.37, 5.79, 1.71], [8.44, 7.61, 5.87], [3.05, 7.72, 1.4], [0.33, 4.4, 9.65], [5.28, 4.58, 8.42], [1.9, 6.6, 9.91], [4.09, 2.13, 0.48], [8.35, 5.21, 2.84], [3.28, 5.1, 4.76], [10.27, 9.92, 9.14], [2.21, 0.1, 5.48], [0.11, 1.38, 10.58], [6.08, 4.81, 5.68], [1.07, 3.04, 5.57], [3.95, 2.05, 3.55], [0.91, 0.48, 2.81], [8.08, 2.74, 8.92], [2.26, 9.05, 8.04], [8.18, 10.11, 6.88], [5.96, 7.28, 4.37], [6.22, 4.13, 0.25], [0.15, 5.92, 4.89], [7.79, 5.71, 7.64], [3.19, 8.65, 4.32], [6.63, 8.96, 0.91], [4.28, 9.4, 9.81], [5.64, 6.53, 0.71], [4.22, 2.64, 6.47], [5.18, 1.79, 8.82], [3.62, 4.72, 0.72], [4.52, 0.01, 6.95], [1.56, 9.86, 0.28], [2.44, 4.62, 8.21], [8.41, 6.25, 10.46], [5.3, 4.72, 2.75], [6.85, 2.63, 4.09], [1.52, 3.27, 2.76], [6.86, 1.35, 1.61], [9.68, 10.01, 1.06], [4.29, 7.03, 6.63], [4.01, 10.28, 1.82], [5.98, 10.38, 4.17], [2.4, 1.73, 8.99], [9.24, 2.96, 1.37], [6.69, 1.68, 6.73], [10.59, 8.99, 6.3], [9.56, 1.64, 4.97], [0.58, 8.43, 3.39]], "Si": [[9.02, 9.14, 5.91], [1.26, 5.53, 8.9], [10.28, 2.55, 6.07], [5.14, 1.52, 7.22], [5.2, 5.02, 1.18], [0.08, 10.45, 10.61]], "Zn": [[6.31, 9.32, 9.59], [3.97, 6.92, 4.56], [4.8, 8.49, 1.14], [5.07, 3.4, 4.43], [0.62, 2.56, 9.12], [4.18, 8.46, 7.96], [1.44, 4.62, 4.3], [10.0, 9.85, 2.98], [3.55, 0.37, 10.66], [7.66, 7.32, 1.14], [3.27, 3.06, 1.94], [5.27, 0.87, 2.6], [2.56, 8.39, 10.1], [0.41, 8.45, 8.13], [1.42, 8.9, 5.14], [7.82, 10.48, 1.02], [0.2, 2.08, 1.8], [6.76, 5.57, 3.81], [7.94, 3.18, 2.69], [6.97, 8.77, 3.62], [2.15, 6.05, 1.15], [4.25, 10.09, 5.05]]}}, "density": {"method": "The volume that VASP's r²SCAN+rVV10 gave after the learned potential's quench.", "known_error": "It was 4% from the measured density (root mean square) in 45 oxide glasses and dense films.", "g_per_cm3": 5.58}, "thermal_conductivity": {"method": "Calculated by the harmonic theory of Allen and Feldman, in r²SCAN+rVV10 without spin, by our plane-wave PAW DFT code. That relaxed the cell's atoms again at its volume, to 0.003 eV/Å, and found its force constants by perturbation theory, at 500 eV and Γ. They were interpolated to 4×4×4 wavevectors, with the long-ranged forces of the Born charges. A mode's diffusivity sums its couplings to the others by the heat flux, and we gave that sum's delta function a Gaussian's standard deviation of 1 meV, which is four spacings of the lower half of the modes. The modes have Bose–Einstein statistics, and the structure is frozen at every temperature. Anharmonicity, the long free paths of sound waves, any electrons' heat and a film's interfaces are left out.", "known_error": "It usually reads low, and it failed its check on films. For about 55 bulk oxide glasses at room temperature, it gave a median 0.8 of the measured value, and 0.65 to 1.1 for eight in ten. About a quarter of those were measured as diffusivities, which we multiplied by our own heat capacities. For 19 oxide and nitride films the median was 0.8 too, but that range was 0.5 to 1.6, and it predicted the changes between one laboratory's films no better than assuming none. In–Zn and In–Ga–Zn oxides read 0.45 to 0.75, and no oxide of Hf or Zr could be checked. Other temperatures are nearly unchecked, and the cold values can be much lower still, as Si₃N₄'s was at 100 K.", "at_300_k_w_per_m_k": 0.707, "along_x_y_and_z_at_300_k_w_per_m_k": [0.73, 0.705, 0.684], "by_temperature_w_per_m_k": {"100 K": 0.43, "150 K": 0.546, "200 K": 0.621, "250 K": 0.672, "300 K": 0.707, "400 K": 0.749, "500 K": 0.772, "600 K": 0.786}}, "dielectric_response": {"method": "Perturbation theory in r²SCAN+rVV10 by our DFT code, on a shifted 2×2×2 mesh, with the ions' part from the harmonic modes at Γ. One soft mode can dominate that part in a cell.", "known_error": "These weren't themselves checked against measurements. In 356 oxide cells both constants were a median 2% above those of a method in VASP, whose static constant erred by about 25% against measured oxides. That one was 1.6 to 1.8 times too high for five of nine films with much La or Zr, and only 0.4 to 0.6 of the four highest measured constants, those of Nb₂O₅, SrTa₂O₆, LaLuO₃ and a bismuth borate.", "electronic_dielectric_constant": 3.88, "static_dielectric_constant": 15.8, "mean_born_charges_e": {"In": 3.17, "O": -2.0, "Si": 3.17, "Zn": 2.11}}, "run_times": ["r²SCAN+rVV10 relaxation, perturbation theory with a field and Allen–Feldman sums in our DFT code (97 atoms): 597 s on 16 vCPUs (AMD EPYC)."]}